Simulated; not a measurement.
{"title": "Electromigration: the electrons' wind on dissolved Sn as it jumps into a vacancy of W", "method": "Plane-wave PAW DFT, at 570 eV with a Fermi–Dirac smearing of 0.1 eV and no spin–orbit coupling, in a cell of 64 sites at the cold lattice. r²SCAN relaxed this named jump's ends, from shaken starts, and its path, by a nudged elastic band of five images, and searched its start and top for lower electronic states. Other routes through the crystal weren't searched here. On a spline through that band, and with no further relaxation, 7 images (half of them by symmetry) gave self-consistent Hamiltonians on 5×5×5 k-points, which the program projected on s, p and d orbitals on 2×2×2. The highest energy is that of a parabola through the top three. The wind is from our own script, and not from that program. It sets each Hamiltonian into the infinite crystal, solves for the scattered waves at the Fermi level (broadened by 0.06 eV) to all orders, fills them as a current would with one relaxation time for all, and sums their work on the atom and its yielding neighbours. Between images it interpolates the Hamiltonians by a cubic, and takes more points of that wherever the force peaks. PBEsol, RPBE and LAK take the same path, scaled to each one's own volume of the crystal, and start from the same spin state. This is a jump in the bulk, whereas atoms in a thin line mostly move along its boundaries and faces. LAK's energies aren't given.", "our tests": "From cells of 64 sites to ones of 108 or 125, r²SCAN's K changed by 1 to 11% for the own atoms of Al, Cu and Mo, by 9 µΩ·cm (over half of a value near zero) for Rh's, and by 40% for Ni in NiAl. From about 100 sites to twice as many, it changed by 7% for that jump and by 4% for one of Al in CuAl2. Twice as many images changed it by 2% or less for Mn in Cu and Nb in Al3Nb, by 3 and 12 µΩ·cm (17% and nearly all, of values near zero) for Ir in IrAl and Rh in RhSi, and by 6 to 48% for Co in Cu, Rh, Ir, W and Co2Si, whose electronic state seems to switch on the way. A band of 11 images changed it by at most 5% in five crooked jumps, and twice the broadening raised Mo's by 11%. On unrelaxed jumps in PBEsol, a rough second route through the program's own linear response gave the force at the top within about 15% in Cu and Al and 35% in Mo. The single relaxation time is untested, and matters most where electrons and holes nearly cancel.", "lab check": "This method missed its lab check. Against 14 firmly measured effective charges times resistivities, nearly all in noble or simple metals, the main method had the wrong sign in 1 (sodium, whose cold cell distorted), and erred by a factor of 1.7 on average, with a wrong sign counted as tenfold. Against 14 less certain ones it had the wrong sign in 4, and the factor was 3.3. In transition metals its sign was wrong in 3 of 4. Most measurements include the direct force, and laboratories differ severalfold. We found none for Ru, Mo, Rh, Ir, W or a compound.", "host": {"formula": "W", "structure": "bcc", "space group": "Im-3m (229)", "a, b and c in r²SCAN, Å": [3.169, 3.169, 3.169]}, "jump": {"sites": "from the W site to another", "length, Å": 2.74, "in units of a, b and c": [0.5, 0.5, 0.5]}, "result": {"about": "K is the current's work over the whole jump, divided by the jump's length, the charge e and the current density. It's negative where the atom is pushed along the electrons' flow, towards the anode, and K over the metal's resistivity is the wind's part of this jump's effective charge Z*. The field's direct force isn't in it. An element's measured Z* combines all the jumps that carry it through the crystal, and a solute's also has the flow of vacancies around it.", "the wind's coefficient K, in µΩ·cm, for a current along the jump": {"r²SCAN": 41, "PBEsol": 43, "RPBE": 42, "LAK": 31}, "K with the Fermi level 0.05 eV lower and higher, in r²SCAN": [38, 43], "direction": "As calculated, with the current along the jump, the wind pushes it against the electrons' flow in each method, and their range is 31% of their mean. K's real sign may be the opposite, since this method often had the wrong sign against the few, uncertain measurements in transition metals.", "the size of its mean force at 10 MA/cm², in r²SCAN, eV/µm": 0.041, "the highest energy over the start, with no current, eV": {"r²SCAN": 0.54, "PBEsol": 0.44, "RPBE": 0.39}, "rates": {"about": "The common logarithm of (kT/h) exp(−E/kT), per second, for this jump once the vacancy is there, with the highest energy as E. The prefactor is assumed, so it may be a power of ten or two off. In our tests, larger cells changed such barriers by up to 7%, or by up to about 2.5 powers of ten at 105 °C.", "105 °C": {"r²SCAN": 5.7, "PBEsol": 7.0, "RPBE": 7.7}, "400 °C": {"r²SCAN": 9.1, "PBEsol": 9.9, "RPBE": 10.2}}}, "along the path, in r²SCAN": {"the atom's progress along the jump at each image, Å": [0.29, 0.64, 1.01, 1.37, 1.74, 2.1, 2.46], "energy at each image, eV": [0.0, 0.16, 0.43, 0.54, 0.43, 0.16, 0.0], "K in each stretch between images, µΩ·cm": [55, 43, 58, 58, 43, 55], "its nearest atoms in r²SCAN, Å": {"at the start": ["3 W at 2.75", "3 W at 2.87", "3 W at 3.00", "1 W at 3.05"], "at the top": ["6 W at 2.71"]}, "the whole defect's resistivity, µΩ·cm per at.%": {"by our script, with Ziman's formula, along the jump": {"at the start": 17.8, "at the middle image": 17.5}}}, "series": ["The electrons' wind on dissolved Sn in conductors for wiring", "The electrons' wind on atoms that jump 2.74 Å into a vacancy of W"], "structures, in r²SCAN": {"crystal": {"primitive vectors, Å": [[-1.5845, 1.5845, 1.5845], [1.5845, -1.5845, 1.5845], [1.5845, 1.5845, -1.5845]], "atoms, Å": ["W 0 0 0"], "supercell, in primitive vectors": [[4, 0, 0], [0, 4, 0], [0, 0, 4]]}, "the jump's two sites, Å": [[0.0, 0.0, 0.0], [1.5845, 1.5845, 1.5845]], "the atom and its nearest at the start, from its first site": ["Sn 0.167 0.167 0.167", "W 1.634 1.635 -1.634", "W -1.634 1.635 1.634", "W 1.637 -1.634 1.635", "W 1.604 -1.592 -1.592", "W -1.592 -1.592 1.605", "W -1.594 1.604 -1.593", "W 3.162 0.007 0.008", "W 0.009 0.007 3.163", "W 0.005 3.163 0.006", "W -1.592 -1.592 -1.592", "W -0.003 -0.002 -3.151", "W -0.002 -3.152 -0.002", "W -3.152 -0.002 -0.003", "W 3.151 3.151 0.015", "W 0.015 3.151 3.151", "W 3.153 0.015 3.153"], "the atom and its nearest at the top, from its first site": ["Sn 0.792 0.792 0.792", "W 3.234 -0.04 -0.038", "W -1.65 1.625 1.623", "W 1.624 1.625 -1.651", "W 1.627 -1.65 1.625", "W -0.043 3.234 -0.041", "W -0.039 -0.04 3.235", "W -1.563 -1.564 1.574", "W 3.148 3.148 0.01", "W 0.01 3.149 3.148", "W 1.574 -1.565 -1.564", "W -1.566 1.575 -1.566", "W 3.151 0.01 3.15", "W -0.002 -3.144 -0.002", "W -3.144 -0.002 -0.003", "W 4.729 1.586 1.587", "W 1.587 4.729 1.586", "W 1.587 1.586 4.729", "W -0.003 -0.002 -3.144", "W 3.161 3.16 3.161", "W -1.576 -1.576 -1.576"]}, "run_times": ["r²SCAN relaxation of the perfect crystal (1 atoms): 5 s on 8 vCPUs (AMD EPYC).", "r²SCAN relaxations and nudged elastic band in the DFT code (63 atoms): 4,804 s on 16 vCPUs (Intel Xeon 6975P-C).", "r²SCAN single points along a jump, with their models in local orbitals, in the DFT code (63 atoms): 799 s on 16 vCPUs (Intel Xeon).", "PBEsol stresses of the perfect crystal, for its volume, in the DFT code (1 atoms): 7 s on 8 vCPUs (AMD EPYC).", "PBEsol single points along a jump, with their models in local orbitals, in the DFT code (63 atoms): 1,195 s on 16 vCPUs (Intel Xeon).", "RPBE stresses of the perfect crystal, for its volume, in the DFT code (1 atoms): 7 s on 8 vCPUs (AMD EPYC).", "RPBE single points along a jump, with their models in local orbitals, in the DFT code (63 atoms): 599 s on 16 vCPUs (Intel Xeon).", "LAK stresses of the perfect crystal, for its volume, in the DFT code (1 atoms): 7 s on 8 vCPUs (AMD EPYC).", "LAK single points along a jump, with their models in local orbitals, in the DFT code (63 atoms): 586 s on 16 vCPUs (AMD EPYC).", "r²SCAN residual resistivity in the DFT code (63 atoms): 152 s on 16 vCPUs (AMD EPYC 9755)."]}